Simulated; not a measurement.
{"formula": "Rb2KCeF6", "space_group": "P2_1/c", "property": "band gap", "method": {"name": "HSE06, without phonons or spin–orbit coupling", "program": "dft", "known_error": "We have no test on such magnets, and in our tests on 44 magnetic insulators of 3d metals HSE06 missed the measured gap by 0.7 eV on average."}, "notes": ["The remaining notes are on the crystal's structure and ground state.", "r²SCAN+U can choose the wrong magnetic order, or give one to a crystal that really has none."], "caution": "The crystal's structure or ground state is in some doubt; see the notes after the results.", "values": {"band_gap_eV": 3.9, "gap_type": "direct", "valence_top_at": "Γ", "conduction_bottom_at": "Γ", "least_direct_gap_eV": 3.9, "sizes_of_the_largest_moments_within_atomic_spheres_μB": {"Ce": 0.93}}, "structure": {"cell": {"a": 6.595, "b": 6.8, "c": 11.34, "beta": 124.57}, "sites": [["Rb", "4e", 0.2283, 0.0509, 0.7464], ["K", "2a", 0, 0, 0], ["Ce", "2d", 0.5, 0, 0.5], ["F", "4e", 0.1717, 0.1897, 0.4503], ["F", "4e", 0.2489, 0.7279, 0.4354], ["F", "4e", 0.3745, 0.0491, 0.2671]], "relaxed_in": "r²SCAN+U (U = 1 eV on Ce)", "starting_structure": "a guess, made by putting other elements into another crystal's structure, and relaxing or resizing it with learned potentials"}, "ground_state": {"method": "r²SCAN+U", "program": "dft", "energy_above_hull_meV_per_atom": 24, "band_gap_eV": 2.37, "magnetic_order": "ferromagnetic", "kind_of_order_is_decided_in_this_method": false}, "notes_on_the_results": {"notes": ["Both edges belong to the majority spin.", "The remaining notes are on the crystal's structure and ground state.", "The magnetic order is undecided, since the lowest states are too close to rank with confidence."]}, "run_times": {"this_property": ["HSE06 single point with band energies (20 atoms, 24 k-points, bands at 5 k-points, spin-polarised): 6.6 min on 16 vCPUs (AMD EPYC)."]}}